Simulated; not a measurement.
{"formula": "WFe2Pt", "space_group": "P4/mmm", "property": "magnetic ground state among collinear orders", "method": {"name": "r²SCAN", "program": "dft", "known_error": "On metals of V to Ni other than oxides and halides in our tests, it told rightly whether a magnet has a net moment or is an antiferromagnet in 82 of 96, made strong magnets' net moments 14% too large on average, and gave moments to 13 of 22 that have no magnetic order. Its competing phases and elements may have used any of our builds. Put on one zero, their energies agreed within 0.13 meV per atom in nine of ten, but about one magnetic run in fifty ended in another state."}, "notes": ["The moments are spins alone, and a site's is that within a sphere whose radius is about 0.4 of its atom's shortest bond.", "The values with spin–orbit coupling rest on a further run, with no atom moved and the spins started along c. All the others leave it out.", "r²SCAN puts the magnetic metals Cr, Fe and Co too low in energy beside many of their compounds, so one that has been made can seem unstable, most of all where that element is among its competing phases.", "Plain r²SCAN's moments in the antiferromagnetic metals that we tested were about right where the measured ones are large, but 1 to 2 μB too high where those are about 2 μB or less. Plain r²SCAN also gives moments, small or large, to many metals that have no magnetic order."], "caution": "Some of these results are doubtful; see the notes after them.", "structure": {"cell": {"a": 3.927, "c": 3.487}, "sites": [["W", "1a", 0, 0, 0], ["Fe", "2e", 0, 0.5, 0.5], ["Pt", "1c", 0.5, 0.5, 0]], "relaxed_in": "r²SCAN", "starting_structure": "a calculated one from the Alexandria database"}, "values": {"magnetic_order": "antiferromagnetic", "kind_of_order_is_decided_in_this_method": true, "net_moment_μB_per_formula_unit": 0.0, "site_moments_μB": {"Fe": [2.47, -2.47]}, "with_spin_orbit": {"sizes_of_spin_moments_μB": {"Fe": 2.47}}, "without_it_on_the_same_k_points": {"sizes_of_spin_moments_μB": {"Fe": 2.48}}, "list_of_orders": [{"order": "the ground state's order (spins opposed in all of the Fe–Fe pairs at 2.78 Å and all at 3.49 Å)", "energy_meV_per_magnetic_atom": -190}, {"order": "spins opposed in half of the Fe–Fe pairs at 2.78 Å and none at 3.49 Å", "energy_meV_per_magnetic_atom": -155}, {"order": "spins opposed in all of the Fe–Fe pairs at 2.78 Å and none at 3.49 Å", "energy_meV_per_magnetic_atom": -126}, {"order": "spins opposed in none of the Fe–Fe pairs at 2.78 Å and all at 3.49 Å", "energy_meV_per_magnetic_atom": -76}, {"order": "parallel spins on Fe with W opposed", "energy_meV_per_magnetic_atom": 0}]}, "ground_state": {"method": "r²SCAN", "program": "dft", "energy_above_hull_meV_per_atom": 195}, "notes_on_the_results": {"notes": ["By their coarse meshes of k-points, the list's energies can be several meV off.", "Spins are opposed in all of the Fe–Fe pairs at 2.78 Å and in all at 3.49 Å.", "This is the lowest state found from 23 collinear starts. The list's distances and energies, per Fe, are from rougher runs with fewer k-points, on one structure close to the final one. With the two compared states relaxed and with the full k-points, this state lies 191 meV per Fe below the state whose large Fe spins are parallel. The list leaves out further states, from −35 up."]}}